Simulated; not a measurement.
{"formula": "CuNi2SeS2", "space_group": "Cmc2_1", "property": "orbital make-up of the electronic states", "method": {"name": "r²SCAN, with Löwdin's projections of the states", "program": "our DFT code", "known_error": "In our tests on 61 crystals, our DFT code and VASP agreed within 0.05 eV on a centre and 1 point on a share nine times in ten, but another choice of orbitals often changes a share by 10 to 60% of itself, and typically moves a centre by 0.1 eV, or by 0.3 for an early metal's d and 0.7 for a metal's p."}, "notes": ["Our DFT code projects the states on free atoms' orbitals, made orthogonal by Löwdin's method, and our own script averages over energy, so counts and shares are approximate.", "A shell's centre is the mean energy of the middle 80% of its filled states, over all its element's atoms, and its marks are the means around their 10% and 90% points. Its count includes its share of the bonds, so a formally empty shell has one too.", "Energies are from the Fermi level, and states are counted down to −12 eV, or −17 for Se 4p and S 3p. A shell may have gaps between its marks, so its centre is a mean and needn't be a level. Weight in a distant band can pull a mark far out, and the centre too.", "Densities of states are of both spins, and are converged to about 5%, except beside narrow peaks and in dips. Those at the Fermi level are averaged over about 0.1 eV, so beside a steep edge they take in its tail.", "The rest of the states lies in shells that aren't named, such as most elements' outer s, or in no orbital, as between the atoms. Most metals' empty p shells aren't projected on, so their neighbours' counts and shares take in part of that weight.", "These states are calculated without spin–orbit coupling, which would split Se 4p.", "The remaining notes are on the crystal's structure and ground state.", "Without a U, r²SCAN can turn an insulating sulfide or selenide with moments into a metal, as r²SCAN did GaV₄S₈ in our tests, though most such metals had no gap in HSE06 either.", "r²SCAN can give a metal moments that are too large, or that the real one lacks, and can choose the wrong order."], "values": {"filled_shells": {"Cu 3d": {"electrons_per_atom": 9.6, "centre_eV": -2.5, "lower_mark_eV": -4.2, "upper_mark_eV": -1.1}, "Ni 3d": {"electrons_per_atom": 8.6, "centre_eV": -2.44, "lower_mark_eV": -4.6, "upper_mark_eV": -0.8}, "Se 4p": {"electrons_per_atom": 4.7, "centre_eV": -3.38, "lower_mark_eV": -5.5, "upper_mark_eV": -0.5}, "S 3p": {"electrons_per_atom": 4.8, "centre_eV": -4.12, "lower_mark_eV": -5.8, "upper_mark_eV": -0.7}}, "states_at_the_fermi_level_per_eV_per_atom": 0.61, "mean_states_per_eV_per_atom_in_ranges_from_the_fermi_level": {"−1.5 to 0 eV": 0.96, "−0.3 to 0 eV": 0.84, "0 to 0.3 eV": 0.47, "0 to 1.5 eV": 0.53}, "shares_at_the_fermi_level_percent": {"Ni 3d": 41, "S 3p": 24, "Se 4p": 18, "Cu 3d": 12, "the rest": 5}, "states_at_the_fermi_level_per_eV_per_atom_of_its_element": {"Cu 3d": 0.42, "Ni 3d": 0.75, "Se 4p": 0.67, "S 3p": 0.44}}, "structure": {"cell": {"a": 10.837, "b": 6.172, "c": 6.313}, "sites": [["Cu", "4a", 0, 0.1812, 0], ["Ni", "8b", 0.1744, 0.3594, 0.4898], ["Se", "4a", 0, 0.1872, 0.6239], ["S", "8b", 0.1739, 0.3206, 0.1388]], "relaxed_in": "r²SCAN", "starting_structure": "a calculated one from the Alexandria database"}, "ground_state": {"method": "r²SCAN", "program": "our DFT code", "energy_above_hull_meV_per_atom": 80, "magnetic_order": "antiferromagnetic"}, "notes_on_the_results": {"notes": ["Within 1.5 eV of the Fermi level the density of states, per eV and atom and averaged over about 0.1 eV, is highest (1.13) at −1.40 eV. It stays above half of that from −2.83 to +0.08 eV, which reaches beyond those 1.5 eV. Within 1.5 eV of the Fermi level it is lowest (0.19) at the upper end of that range."]}, "run_times": {"this_property": ["Our DFT code, r²SCAN single point with density of states (12 atoms, 294 k-points, 1,584-point k-mesh for the density of states, spin-polarised): 2.9 min on 16 vCPUs (AMD EPYC)."]}}